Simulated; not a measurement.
{"formula": "CsCrTe2O8", "space_group": "P-3", "property": "band gap", "method": {"name": "HSE06, without phonons or spin–orbit coupling, but for the values that name the coupling", "program": "dft", "known_error": "In our tests on 44 magnetic insulators of 3d metals, HSE06 missed the measured gap, mostly an edge of absorption, by 0.7 eV on average, and was usually too wide."}, "notes": ["Whether the gap is direct is judged in the zone of the magnetic cell, which is twice as large as the crystal's primitive cell and folds its bands.", "Excitations within a partly filled d shell can absorb light far below this gap.", "That is with the moments along c, and is only an estimate, since a magnet's band edges may be other states in the two methods.", "The remaining notes are on the crystal's structure and ground state.", "r²SCAN can choose the wrong magnetic order, or give one to a crystal that really has none."], "structure": {"cell": {"a": 5.188, "c": 9.282}, "sites": [["Cs", "1a", 0, 0, 0], ["Cr", "1b", 0, 0, 0.5], ["Te", "2d", "1/3", "2/3", 0.3172], ["O", "2d", "1/3", "2/3", 0.1237], ["O", "6g", 0.0134, 0.3125, 0.3752]], "relaxed_in": "r²SCAN", "starting_structure": "a calculated one from the Alexandria database"}, "values": {"band_gap_eV": 3.46, "gap_type": "indirect", "least_direct_gap_eV": 3.63, "band_gap_with_spin_orbit_eV": 3.46}, "ground_state": {"method": "r²SCAN", "program": "dft", "energy_above_hull_meV_per_atom": 177, "band_gap_eV": 1.69, "band_gap_with_spin_orbit_eV": 1.69, "magnetic_order": "antiferromagnetic"}, "notes_on_the_results": {"notes": ["Spin–orbit coupling doesn't change the gap in r²SCAN on this structure, and so is taken not to change HSE06's."]}, "run_times": {"this_property": ["HSE06 single point with band energies (24 atoms, 16 k-points, bands at 4 k-points, spin-polarised): 90 s on 16 vCPUs (Intel Xeon)."]}}